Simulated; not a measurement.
{"formula": "Sr2Pd3Al9", "space_group": "C2/c", "property": "electric field gradients and quadrupole couplings", "method": {"name": "r²SCAN", "program": "our DFT code", "known_error": "In our tests on 74 crystals, 83 quadrupole couplings of various elements lay typically 10% from the measured ones, and within 25% four times in five, though small ones can be far off."}, "notes": ["The gradients are for atoms at rest. Vzz is the tensor's principal value of largest size. A coupling is the size of eQVzz/h, for the isotope's tabulated quadrupole moment Q (Stone, IAEA, INDC(NDS)-0833, 2021). A site's number counts its element's sites in the structure's order."], "caution": "Some of these results are doubtful; see the notes after them.", "structure": {"cell": {"a": 13.449, "b": 7.707, "c": 10.714, "beta": 114.91}, "sites": [["Sr", "8f", 0.1686, 0.0834, 0.2493], ["Pd", "4c", 0.25, 0.25, 0], ["Pd", "8f", 0.0849, 0.2442, 0.5004], ["Al", "4e", 0, 0.3783, 0.25], ["Al", "8f", 0.0595, 0.088, 0.9264], ["Al", "8f", 0.0978, 0.4167, 0.0472], ["Al", "8f", 0.1001, 0.3209, 0.7472], ["Al", "8f", 0.2231, 0.4194, 0.4298]], "relaxed_in": "r²SCAN", "starting_structure": "a calculated one from the Alexandria database"}, "values": {"sites": {"Sr": {"Vzz_1e21_V_per_m2": 0.47, "asymmetry": 0.67, "isotope": "87Sr", "quadrupole_coupling_size_MHz": 3.48, "highest_NQR_line_MHz": 0.559}, "Pd1": {"Vzz_1e21_V_per_m2": 2.7, "asymmetry": 0.05, "isotope": "105Pd", "quadrupole_coupling_size_MHz": 43.2, "highest_NQR_line_MHz": 12.9}, "Pd2": {"Vzz_1e21_V_per_m2": -1.34, "asymmetry": 0.68, "isotope": "105Pd", "quadrupole_coupling_size_MHz": 21.4, "highest_NQR_line_MHz": 5.98}, "Al1": {"Vzz_1e21_V_per_m2": 1.44, "asymmetry": 0.02, "Vzz_axis": "at 78° to its shortest bond (to Pd)", "isotope": "27Al", "quadrupole_coupling_size_MHz": 5.1, "highest_NQR_line_MHz": 1.53}, "Al2": {"Vzz_1e21_V_per_m2": 1.95, "asymmetry": 0.07, "Vzz_axis": "at 77° to its shortest bond (to Pd)", "isotope": "27Al", "quadrupole_coupling_size_MHz": 6.91, "highest_NQR_line_MHz": 2.07}, "Al3": {"Vzz_1e21_V_per_m2": 3.51, "asymmetry": 0.0, "Vzz_axis": "at 76° to its shortest bond (to Pd)", "isotope": "27Al", "quadrupole_coupling_size_MHz": 12.4, "highest_NQR_line_MHz": 3.73}, "Al4": {"Vzz_1e21_V_per_m2": 1.26, "asymmetry": 0.25, "Vzz_axis": "at 83° to its shortest bond (to Pd)", "isotope": "27Al", "quadrupole_coupling_size_MHz": 4.47, "highest_NQR_line_MHz": 1.33}, "Al5": {"Vzz_1e21_V_per_m2": 1.71, "asymmetry": 0.14, "Vzz_axis": "at 78° to its shortest bond (to Pd)", "isotope": "27Al", "quadrupole_coupling_size_MHz": 6.06, "highest_NQR_line_MHz": 1.81}}}, "ground_state": {"method": "r²SCAN", "program": "our DFT code", "energy_above_hull_meV_per_atom": 3, "magnetic_order": "none"}, "notes_on_the_results": {"notes": ["By Löwdin's projections, Al2's p orbital along the axis of Vzz holds 0.64 electrons, and the two across it 0.76 each on average; Al3's p orbital along the axis of Vzz holds 0.56 electrons, and the two across it 0.78 each on average; Al5's p orbital along the axis of Vzz holds 0.66 electrons, and the two across it 0.76 each on average. These counts move charge from anions to cations, so they compare only between sites with like neighbours, and to about 0.03 electron. In our tests such counts followed large changes of a gradient, but not always those of about 10%.", "The gradient at Pd1 and Pd2 is what is left of large parts that cancel. In our repeats of gradients over 0.3 × 10²¹ V/m² that passed our other checks, our DFT code's and VASP's sizes differed by over a quarter at 3 of 36 sites of Pd and 12 of 55 of Pt.", "At Sr, Pd1 and Pd2, a coarser mesh of k-points may change the gradient by up to a quarter, or by 0.04 × 10²¹ V/m² where it is small."]}, "run_times": {"this_property": ["Our DFT code, r²SCAN single point with electric field gradients, 2 runs (28 atoms): 13 s (108 k-points) and 17 s (192 k-points) on 16 vCPUs (AMD EPYC).", "Our DFT code, r²SCAN single point (28 atoms, 196 k-points): 30 s on 16 vCPUs (AMD EPYC).", "Together these used 16 vCPU-minutes."]}}